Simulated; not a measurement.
{"formula": "InAlSb2", "space_group": "P-4m2", "property": "point defect", "of": {"defect": "Mg on In's site"}, "method": {"name": "DD-RSH-CAM supercell at one k-point, with the atoms held where r²SCAN+rVV10 left them after a search in PBEsol, and corrected for its size", "program": "VASP 6.6.1, with our DFT code for the band gap and the permittivities, and pydefect 0.10.1 for the correction", "known_error": "Four deep acceptors' levels were 0.4 to 1.2 eV deeper than measured."}, "notes": ["Charges from +1 to −1 were calculated, in a supercell of 48 atoms whose images lie 11.8 Å apart. There, at one mean-value k-point, away from Γ, VASP relaxed eight defect structures with PBEsol, and then, with r²SCAN+rVV10, the best at each charge that the defect held. A relaxation stops, often at its first step in the second functional, once it is predicted to gain under 4 meV more in the first or 8 meV in the second, and that gain is counted. One that runs out of steps may have up to 50 meV left. The size correction (after Kumagai and Oba) uses a static permittivity of 13.5 to 13.8 by axis.", "Only the nearest neighbours are listed, so longer bonds may be left out.", "A shallow level's depth isn't the hybrid's own, since the model takes its mass and permittivity from the study in r²SCAN.", "The remaining notes are on the crystal's structure and ground state.", "Without spin–orbit coupling, a narrow gap in r²SCAN+rVV10 of a compound of Sb, Te, Hg or Tl can be too wide as well as too narrow.", "With spin–orbit coupling a gap in r²SCAN+rVV10 is usually too narrow, so it needn't be nearer the real one than the gap without."], "values": {"host_band_gap_eV": 1.34, "stable_charges": [0, -1], "transition_levels": [{"charges": "0/-1", "above_valence_band_eV": 0.03, "below_conduction_band_eV": 1.32, "kind": "shallow acceptor"}]}, "structure": {"cell": {"a": 4.476, "c": 6.34}, "sites": [["In", "1a", 0, 0, 0], ["Al", "1c", 0.5, 0.5, 0.5], ["Sb", "2g", 0, 0.5, 0.2669]], "relaxed_in": "r²SCAN+rVV10", "starting_structure": "a calculated one from the Materials Project"}, "ground_state": {"method": "r²SCAN+rVV10", "program": "our DFT code", "energy_above_hull_meV_per_atom": 8, "magnetic_order": "none"}, "notes_on_the_results": {"notes": ["VASP then ran DD-RSH-CAM on two of the defect's structures and on the perfect cell, with the atoms held. Those are the states that were stable in r²SCAN or might become so, and the hybrid hasn't tested any other charge. The valence-band top is the perfect cell's highest level, moved by r²SCAN's step from its k-point to the true top, and the gap of 1.3 eV is DD-RSH-CAM's by our DFT code. These values leave out spin–orbit coupling, which narrows the ground state's gap by 0.22 eV. DD-RSH-CAM's share of exact exchange falls from 100% at short range to 8% at long range, which is the inverse of the crystal's electronic permittivity, and is half way between at 0.4 Å.", "As the Fermi level rises through the gap, the defect's charge goes from 0 to −1. (0/−1) is shallow: no deeper state of its hole was found, and a hydrogen-like model with a calculated band mass of 0.35 free-electron masses binds it by roughly 0.026 eV. No positive state was found to be stable in the gap.", "Counting from the valence-band top, the study from r²SCAN+rVV10's energies, in HSE06's gap of 1.3 eV, has (0/−1) shallow, about 0.026 eV from the valence-band top by a hydrogen-like model.", "At a charge of −1, it has 4 Sb at 2.76 Å, where In had 4 Sb at 2.81 Å.", "The remaining notes are on the crystal's structure and ground state.", "The crystal lies 8 meV per atom above another structure of this formula, one from Alexandria in space group I-42d."]}, "run_times": {"this_property": ["Our DFT code, r²SCAN DFPT permittivity and Born charges with their ground state (4 atoms, 245 k-points, further k-points of its own for the field's response): 38 s on 4 vCPUs (Intel Xeon).", "Our DFT code, RPA@r²SCAN dielectric matrix at one q-point with its ground state (4 atoms, 4 k-points, 1,140 empty bands, 150 eV screening cutoff): 11 s on 16 vCPUs (AMD EPYC).", "Our DFT code, DD-RSH-CAM single point (4 atoms, 108 k-points): 45 s on 16 vCPUs (Intel Xeon).", "Our DFT code, DD-RSH-CAM's screened stand-in single point with band energies (4 atoms, 108 k-points, bands at 2 k-points): 31 s on 16 vCPUs (Intel Xeon).", "Our DFT code, r²SCAN single point, 2 runs (4 atoms): 3 s (294 k-points) and 6 s (72 k-points) on 4 vCPUs.", "Our DFT code, r²SCAN single point with band energies, 3 runs (4 atoms): from 4 s (245 k-points, bands at 4 k-points) to 13 s (72 k-points, bands at 66 k-points) on 4 vCPUs (Intel Xeon), summing to 27 s.", "Our DFT code, HSE06 single point with band energies (4 atoms, 108 k-points, bands at 2 k-points): 17 s on 16 vCPUs (AMD EPYC).", "Our DFT code, r²SCAN DFPT Γ-point phonons, permittivity and Born charges with their ground state (4 atoms, 245 k-points, further k-points of its own for the field's response): 78 s on 4 vCPUs (Intel Xeon Platinum 8488C).", "pydefect, finite-size charge corrections, 8 runs: 2 to 3 s each on 4 vCPUs (AMD EPYC), summing to 18 s.", "Its runs, timed or not, include those on the perfect crystal, and the semilocal search for the defect's structures."]}}